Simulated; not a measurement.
{"fragment": "CH3CH2CH2", "formula": "C3H7", "face": "hexagonal MoSi₂(10-11)", "about": "Part of a network of reactions for the thermal atomic layer deposition of MoSi2 on itself. The slab was cut from the crystal at rev-vdW-DF2's lattice (a = 4.612, c = 6.600 Å), and is 6.8 Å thick, with its lowest 45% of atoms held and Si outermost. In rev-vdW-DF2 it had the lowest surface energy, by only 0.7%, of 24 endings of 6 low-index faces that aren't polar, each in its smallest cell, at chemical potentials midway between those of the film's equilibria with its two neighbouring solids. In rev-vdW-DF2's tests of this slab with Cl, CO and an adatom, a finer k-mesh than the energies' moved an energy of adsorption by up to 0.02 eV (1.5%), a wider cell (where the site was the same) by 0.02 eV (1.3%), and more held layers by 0.03 eV (2.0%), where the percentages are of those energies' mean size. The solid MoSi2 of a cycle's reactions is the usual form, against which this one's static energy is +0.028 eV an atom in rev-vdW-DF2. The film is taken to be this form of the crystal, though it may grow in another, or be amorphous.", "method": "Plane-wave PAW DFT. rev-vdW-DF2 made the structures and vibrations, from starts that learned potentials proposed, and r²SCAN+rVV10, optB88-vdW and RPBE are single points on those structures. optB88-vdW is close kin to rev-vdW-DF2, so their agreement shows little, and RPBE has no dispersion, so it binds large fragments too weakly. A star marks what is adsorbed. Each fragment is alone in its cell on a clean face, where a film that grows is crowded and rough. Energies are electronic, with no zero-point energy unless they say so. The slab is Mo18Si42, with its lowest 27 atoms held, in a cell of 1.07 nm² by 25 Å, with a dipole correction. Its k-mesh is 2×2 shifted for structures and 3×3 for energies, which are extrapolated from a Gaussian smearing of 0.2 eV. Each energy had a search for lower electronic states. rev-vdW-DF2's also tested for a magnet, and the other methods have spin only where it found one. Free molecules and solids were relaxed in rev-vdW-DF2 too, in cells and meshes of their own, and each method has one cutoff for them and the slab. Atoms count as bonded within 1.22 times the sum of their covalent radii plus 0.1 Å, and hollows of different stacking aren't told apart. Wavenumbers are with the slab held still, so by the reduced mass the stretch of a bond to one of its atoms is too low, by up to about half where that atom is much the lighter.", "search": "The learned potential PET-MAD relaxed 112 starts, which were made by docking it at random sites. It then tried 64 changes to the lowest. Another learned potential relaxed 144 more starts. DFT relaxed 5 of the proposed structures.", "known_errors": ["Against 9 binding energies of H, O and small molecules on Ru, Rh and Ir, derived from measurements, the mean absolute error was 0.33 eV (29% of the mean size) in rev-vdW-DF2, 0.49 (43%) in r²SCAN+rVV10, 0.33 (29%) in optB88-vdW and 0.29 (25%) in RPBE. In rev-vdW-DF2, all of them were too strong. RPBE's error is mostly that of NH₃ and two alkanes, which it binds too weakly or not at all. In rev-vdW-DF2, 7 differences between them of over 0.2 eV (0.61 on average) were 25% off, and 100% had the right sign. So rev-vdW-DF2 missed our pass mark (0.2 eV and 25%, with differences under 50% off and 85% right in sign). Trends between faces are barely tested. No measured case had a halogen, a precursor or a large ligand, or was on Mo or a compound.", "A random 75 early fragments were searched again, about three times as hard and from another seed. In rev-vdW-DF2 that found a state over 0.1 eV lower (3% of a mean formation energy) in 6 of them, by at most 0.8 eV. The larger ones among them had had about 50 to 65 starts on PET-MAD, where later ones have 112."], "first_starts_that_became_something_else_on_PET-MAD": {"CH3CHCH2* + H*": 3}, "formation_energy_eV": {"reaction": "3 CH4(g) → CH3CH2CH2* + 2.5 H2(g)", "rev-vdW-DF2": 1.16, "r²SCAN+rVV10": 1.26, "optB88-vdW": 1.13, "RPBE": 2.07, "range": "0.94 eV, 67% of their mean size (0.13 eV without RPBE)", "signs": "agree"}, "in_rev-vdW-DF2": {"bonded": "C to 1 Si", "bonds_to_the_slab_Å": {"C1–Si(s)": [1.91]}, "own_bonds_Å": {"C1–C4": 1.54, "C4–C7": 1.53}, "bader_charge_e": -0.6, "bader_charges_e": {"C1": -0.67, "C4": 0.06, "C7": 0.02}, "work_function_eV": {"clean": 5.07, "with_it": 4.6}, "largest_move_of_a_slab_atom_Å": 0.4, "poses_and_their_eV_above_it_on_the_structures_mesh": [["C to 1 Si", 0.0], ["C to 1 Si", 0.02]], "structure_Å": "C1 0.00 0.00 1.82; H2 -0.34 -1.03 2.01; H3 1.07 0.04 2.09; C4 -0.79 0.99 2.70; H5 -0.42 0.92 3.73; H6 -0.58 2.03 2.38; C7 -2.30 0.75 2.68; H8 -2.72 0.87 1.67; H9 -2.82 1.45 3.35; H10 -2.53 -0.28 3.01; Si(s) -0.12 0.38 -0.05"}, "run_times": ["a search for a fragment's poses with the learned potential PET-MAD (70 atoms): 430 s on 16 vCPUs (AMD EPYC).", "relaxations with a learned potential, and not DFT (70 atoms): 26 s on one shared H100.", "rev-vdW-DF2 relaxation of a slab, 6 runs (60 to 70 atoms): 35 to 233 s each on 16 vCPUs (AMD EPYC, Intel Xeon).", "rev-vdW-DF2 single point on a slab, with a search for lower electronic states, 3 runs (60 to 70 atoms): 21 to 350 s each on 16 vCPUs (AMD EPYC, Intel Xeon).", "r²SCAN+rVV10 single point on a slab, with a search for lower electronic states, 2 runs (60 to 70 atoms): 90 to 94 s each on 16 vCPUs (AMD EPYC, Intel Xeon).", "optB88-vdW single point on a slab, with a search for lower electronic states, 2 runs (60 to 70 atoms): 25 to 38 s each on 16 vCPUs (AMD EPYC, Intel Xeon).", "RPBE single point on a slab, with a search for lower electronic states, 2 runs (60 to 70 atoms): 23 to 33 s each on 16 vCPUs (AMD EPYC, Intel Xeon).", "rev-vdW-DF2 force constants of an adsorbate by finite differences in the DFT code, 2 runs (70 atoms): 230 to 360 s each on 16 vCPUs (AMD EPYC)."]}